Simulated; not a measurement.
{"formula": "Ge3N4", "space_group": "P6_3/m", "property": "point defect", "of": {"defect": "Cr on Ge's site"}, "method": {"name": "HSE06 supercell at one k-point, with the atoms held where r²SCAN left them after a search in PBEsol, and corrected for its size", "program": "VASP 6.6.1, with our DFT code for the band gap and the permittivities, and pydefect 0.10.1 for the correction", "known_error": "Twelve levels of V to Ni in five semiconductors, none an oxide or halide, lay 0.2 eV too near the valence band on average and up to 0.75."}, "notes": ["Charges from +2 to −2 were calculated, in a supercell of 84 atoms whose images lie 10.1 Å apart. There, at one mean-value k-point, away from Γ, VASP relaxed 26 defect structures with PBEsol, and then, with r²SCAN, the best at each charge that the defect held. A relaxation stops, often at its first step in the second functional, once it is predicted to gain under 4 meV more in the first or 8 meV in the second, and that gain is counted. One that runs out of steps may have up to 50 meV left. The size correction (after Kumagai and Oba) uses a static permittivity of 9.2 to 9.4 by axis.", "Only the nearest neighbours are listed, so longer bonds may be left out.", "The remaining notes are on the crystal's structure and ground state.", "The gap in r²SCAN is typically 20 to 30% too narrow, by our tests."], "caution": "Some of these results are doubtful; see the notes after them.", "structure": {"cell": {"a": 8.044, "c": 3.08}, "sites": [["Ge", "6h", 0.1714, 0.4063, 0.25], ["N", "2c", "1/3", "2/3", 0.25], ["N", "6h", 0.3306, 0.3028, 0.25]], "relaxed_in": "r²SCAN", "starting_structure": "a calculated one from the Materials Project"}, "values": {"host_band_gap_eV": 3.7, "stable_charges": [1, 0, -1], "transition_levels": [{"charges": "+1/0", "above_valence_band_eV": 0.79, "below_conduction_band_eV": 2.91}, {"charges": "0/-1", "above_valence_band_eV": 2.76, "below_conduction_band_eV": 0.94}]}, "ground_state": {"method": "r²SCAN", "program": "our DFT code", "energy_above_hull_meV_per_atom": 0, "magnetic_order": "none"}, "notes_on_the_results": {"notes": ["VASP then ran HSE06 on four of the defect's structures and on the perfect cell, with the atoms held. Those are the states that were stable in r²SCAN or might become so, and the hybrid hasn't tested any other charge. The valence-band top is the perfect cell's highest level, moved by r²SCAN's step from its k-point to the true top, and the gap of 3.7 eV is HSE06's by our DFT code.", "As the Fermi level rises through the gap, the defect's charge goes from +1 to 0, then −1. (+1/0) lies 0.79 eV above the valence-band top and 2.91 eV below the conduction-band bottom. (0/−1) lies 2.76 eV above the valence-band top and 0.94 eV below the conduction-band bottom.", "Counting from the valence-band top, the study from r²SCAN's energies, in the same gap, has (+2/+1) at 0.23 eV; (+1/0) at 1.26 eV; (0/−1) at 3.07 eV.", "At a charge of +1, with one unpaired electron and 78% of the atoms' spin on one Cr, it has 4 N at 1.78 Å, where Ge had 4 N at 1.84 Å. At a charge of 0, with two unpaired electrons and 92% of the atoms' spin on one Cr, it has 4 N at 1.80 to 1.85 Å, where Ge had 4 N at 1.84 Å. At a charge of −1, with three unpaired electrons and 93% of the atoms' spin on one Cr, it has 4 N at 1.84 to 1.94 Å, where Ge had 4 N at 1.84 Å.", "At a charge of +2, HSE06 leaves a force of 0.7 eV/Å, net of any in the perfect cell, on an atom of a localised state that misses being stable by 0.32 eV, so that state might gain up to some tenths of an eV by relaxing.", "At a charge of −2 at least one starting structure didn't settle, or rearranged the whole cell, and is left out. Where Cr has a partly filled d or f shell, its levels are less sure, since its structures and spins are r²SCAN's, and a hybrid too can misplace such a shell.", "HSE06 often makes so wide a gap too narrow, by a few tenths of an eV or, in the widest, by over 2 eV, so levels may lie further from one edge or both than is given, and one just inside the true gap may be missed."]}, "run_times": {"this_property": ["Our DFT code, r²SCAN single point (14 atoms, 72 k-points): 7 s on 4 vCPUs (AMD EPYC).", "Our DFT code, HSE06 single point (14 atoms, 72 k-points): 19 s on 16 vCPUs (AMD EPYC).", "Our DFT code, r²SCAN single point with band energies (14 atoms, 160 k-points, bands at 4 k-points): 11 s on 4 vCPUs (AMD EPYC).", "Our DFT code, r²SCAN DFPT Γ-point phonons, permittivity and Born charges with their ground state (14 atoms, 144 k-points, further k-points of its own for the field's response): 40 s on 16 vCPUs (AMD EPYC).", "pydefect, finite-size charge corrections, 25 runs: 2 to 3 s each on 4 vCPUs (AMD EPYC), summing to 57 s.", "Its runs, timed or not, include those on the perfect crystal, and the semilocal search for the defect's structures."]}}